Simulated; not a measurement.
{"formula": "LaNi2Si", "space_group": "R-3m", "property": "surface energy and work function", "of": {"face": "(0 0 0 1)", "termination": "half a plane of La, with Ni at 2.05 Å beneath it as cut"}, "method": {"name": "r²SCAN on a slab", "program": "dft", "known_error": "In our r²SCAN tests, work functions were 0.2 eV too low on average and up to 0.7 (37 faces of 16 crystals), and five elements' mean surface energies within 21% of measurement; compounds' are untested."}, "notes": ["The slab has no spin, so any moment that Ni would take up at the face is left out.", "The surface stress is rough: in our test on one face of a metal, it went from 0.8 to 1.9 N/m with the mesh and the thickness.", "The cut leaves half of one plane on each side, and a face that ends in a whole plane can have very different values.", "The cut breaks 29.1 La–Ni (2.99 to 3.08 Å), 21.8 La–Si (3.42 Å) and 14.5 La–La (3.98 Å) bonds per nm², for the two new faces together.", "The slab is bare and stoichiometric. A learned potential (PET-OMat) chose its cut and starting positions, from which r²SCAN relaxed it. A reconstruction may have been missed, and no other thickness was tried."], "values": {"surface_energy_J_per_m2": 1.36, "work_function_eV": 1.79, "tensile_surface_stress_averaged_over_directions_N_per_m": 0.3, "outer_atoms_move_out_from_slab_middle_A": {"La": -0.41}}, "structure": {"cell": {"a": 3.985, "c": 15.147}, "sites": [["La", "3a", 0, 0, 0], ["Ni", "6c", 0, 0, 0.1977], ["Si", "3b", 0, 0, 0.5]], "relaxed_in": "r²SCAN", "starting_structure": "a measured one from the Crystallography Open Database", "slab": {"atoms": 24, "thickness_A": 15.1, "surface_cell": {"a": 3.98, "b": 6.9, "gamma": 90.0}}}, "ground_state": {"method": "r²SCAN", "program": "dft", "energy_above_hull_meV_per_atom": 0, "magnetic_order": "none"}, "notes_on_the_results": {"notes": ["Another cut of this face gives 1.43 J/m², as the mean of its two sides."]}, "run_times": {"this_property": ["The learned potential PET-OMat, first guess at the structure, which DFT may not use (4 atoms): 8 s on 4 vCPUs (AMD EPYC).", "The learned potential PET-OMat, screening and relaxations of candidate slabs, 3 runs (at most 112 atoms): from 23 s (1 face) to 81 s (14 faces) on 16 vCPUs (Intel Xeon), summing to 2.1 min.", "r²SCAN relaxation in a fixed cell, 5 runs (cell with vacuum): from 17 s (12 atoms, 100 k-points, 5 steps) to 99 s (40 atoms, 40 k-points, 7 steps) on 16 vCPUs (AMD EPYC), summing to 4.3 min.", "r²SCAN single point, 4 runs: from 27 s (4 atoms, 2,548 k-points) to 58 s (4 atoms, 3,920 k-points) on 4 vCPUs (AMD EPYC), summing to 2.7 min.", "r²SCAN single point, 6 runs: from 34 s (8 atoms, 1,456 k-points) to 79 s (40 atoms, 84 k-points, cell with vacuum) on 16 vCPUs (AMD EPYC), summing to 4.8 min.", "Together these used 3.2 vCPU-hours.", "These runs were for 5 cuts of its faces together."]}}